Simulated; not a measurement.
{"formula": "Li2ScPuO6", "space_group": "R3", "property": "altermagnetism and spin splitting", "method": {"name": "r²SCAN+U (U = 1 eV on Pu)", "program": "dft", "known_error": "Its classing of a given order agreed with a second analysis for all 137 antiferromagnets in our tests, so it is as sure as the calculated order and structure."}, "notes": ["These values belong to the calculated collinear order, which may well not be the real one, and another order would have others.", "The values leave out spin–orbit coupling.", "The remaining notes are on the crystal's structure and ground state.", "The moments on plutonium are the spins alone, without the orbital moment, which opposes the spin and is usually as large or larger. The real moments on plutonium, and their order, may be quite different, or they may vanish.", "With spin–orbit coupling a gap in r²SCAN+U is usually too narrow, so it needn't be nearer the real one than the gap without.", "r²SCAN+U can choose the wrong magnetic order, or give one to a crystal that really has none."], "caution": "The crystal's structure or ground state is in some doubt; see the notes after the results.", "structure": {"cell": {"a": 5.24, "c": 14.163}, "sites": [["Li", "3a", 0, 0, 0], ["Li", "3a", 0, 0, 0.4874], ["Sc", "3a", 0, 0, 0.21], ["Pu", "3a", 0, 0, 0.7059], ["O", "9b", 0.0333, 0.3362, 0.7823], ["O", "9b", 0.0379, 0.6828, 0.2873]], "relaxed_in": "r²SCAN+U (U = 1 eV on Pu)", "starting_structure": "a calculated one from the Alexandria database"}, "values": {"is_altermagnet": false, "largest_spin_moment_within_a_sphere_μB": 1.25}, "ground_state": {"method": "r²SCAN+U", "program": "dft", "energy_above_hull_meV_per_atom": 68, "magnetic_order": "antiferromagnetic", "kind_of_order_is_decided_in_this_method": false}, "notes_on_the_results": {"notes": ["In the calculated order, spins are parallel out to 5.24 Å, and opposed in all of the Pu–Pu pairs at 5.61 Å and in all at 7.67 Å. The real crystal's pattern can be another.", "It isn't an altermagnet, since a translation takes one spin's atoms to the other's, which makes the two spins' bands the same at every k-point. None of the orders that were searched is one.", "The remaining notes are on the crystal's structure and ground state.", "The magnetic order is undecided, since the lowest states are too close to rank with confidence.", "The gap depends on the order: in r²SCAN+U and on the same k-points, another state, with a net moment of 1.0 μB per formula unit, has a gap that is 0.07 eV narrower."]}}